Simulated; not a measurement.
{"formula": "EuAl2", "space_group": "Fd-3m", "property": "surface energy and work function", "of": {"face": "(1 1 0)", "terminations": ["Al, with EuAl at 1.42 Å beneath it as cut", "EuAl, with Al at 1.42 Å beneath it as cut"]}, "method": {"name": "r²SCAN on a slab", "program": "dft", "known_error": "In our r²SCAN tests on four faces of Fe and Ni, work functions were 0.25 to 1.0 eV too low, and Fe's mean surface energy matched measurement; other magnets' are untested."}, "notes": ["The slab was started in the crystal's magnetic order, and no other was tried at the face.", "The surface stress is rough: in our test on one face of a metal, it went from 0.8 to 1.9 N/m with the mesh and the thickness.", "The moments are sizes, for each element's outermost atoms, however deep those lie. Each is within a sphere whose radius is about 0.4 of its atom's shortest bond, so a change in that bond at the face changes the value by that alone.", "The cut breaks 30.6 Eu–Al (3.33 Å), 13.1 Al–Al (2.84 Å) and 4.4 Eu–Eu (3.48 Å) bonds per nm², for the two new faces together.", "The slab's two sides differ, so its energy and stress are their means, and any pair of numbers is in the order of the terminations.", "The slab is bare and stoichiometric. A learned potential (PET-OMat) chose its cut and starting positions, from which r²SCAN relaxed it, with its middle held. A reconstruction may have been missed, and no other thickness was tried.", "The remaining notes are on the crystal's structure and ground state.", "r²SCAN puts Eu's filled 4f levels too high, which narrows the gap of a compound of divalent Eu or closes it, and its volume can be 5% too small.", "r²SCAN can choose the wrong magnetic order in a metal."], "caution": "The crystal's structure or ground state is in some doubt; see the notes after the results.", "structure": {"origin_choice": 2, "cell": {"a": 8.042}, "sites": [["Eu", "8a", 0.125, 0.125, 0.125], ["Al", "16d", 0.5, 0.5, 0.5]], "relaxed_in": "r²SCAN", "starting_structure": "a calculated one from the Materials Project", "slab": {"atoms": 24, "thickness_A": 11.4, "surface_cell": {"a": 5.69, "b": 8.04, "gamma": 90.0}}}, "values": {"mean_surface_energy_J_per_m2": 1.22, "work_function_eV": [4.22, 3.03], "mean_tensile_surface_stress_averaged_over_directions_N_per_m": 0.4, "outer_atoms_move_out_from_slab_middle_A": [{"Al": -0.17}, {"Eu": 0.0, "Al": -0.06}], "moment_within_spheres_of_topmost_atoms_μB": [{"Eu": 6.87}, {"Eu": 6.92}], "their_moment_within_spheres_in_the_crystal_μB": [{"Eu": 6.86}, {"Eu": 6.86}]}, "ground_state": {"method": "r²SCAN", "program": "dft", "energy_above_hull_meV_per_atom": 0, "magnetic_order": "antiferromagnetic"}, "notes_on_the_results": {"notes": ["Another cut of this face gives 1.14 J/m².", "The remaining notes are on the crystal's structure and ground state.", "Learned potentials relaxed some other structures of this formula and put them higher, and DFT didn't calculate them, so one may still be lower."]}, "run_times": {"this_property": ["The learned potential PET-OMat, first guess at the structure, which DFT may not use (12 atoms): 9 s on 4 vCPUs (Intel Xeon).", "The learned potential PET-OMat, screening and relaxations of candidate slabs, 3 runs (at most 96 atoms): from 44 s (1 face) to 2.5 min (7 faces) on 16 vCPUs (AMD EPYC), summing to 4.1 min.", "r²SCAN relaxation in a fixed cell, 6 runs (spin-polarised, cell with vacuum): from 51 s (24 atoms, 35 k-points, 4 steps) to 2.2 min (36 atoms, 28 k-points, 4 steps) on 16 vCPUs, summing to 8.2 min.", "r²SCAN single point, 10 runs (spin-polarised): from 22 s (12 atoms, 900 k-points) to 3.2 min (24 atoms, 70 k-points, cell with vacuum) on 16 vCPUs, summing to 15 min.", "Together these used 7.4 vCPU-hours.", "These runs were for 6 cuts of its faces together."]}}